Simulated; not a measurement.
{"formula": "GaAlN2", "space_group": "P3m1", "property": "barrier to an ion's migration", "of": {"ion": "N", "charge": -3, "mechanism": "vacancy", "path": "the easiest that leads in all three directions"}, "method": {"name": "r²SCAN in a supercell, on paths from nudged elastic bands in the learned potential PET-MAD", "program": "The DFT code, with UPET 0.3.1 and ASE 3.30 for the paths", "known_error": ""}, "notes": ["The barrier is the least energy, above the lowest form of one isolated vacancy, at which the hops that were found join into one network in three directions. The energy to make the vacancy, its binding to other defects, and zero-point motion are left out.", "The supercell has 72 atoms and repeats every 9.4 Å, with the crystal's lattice held. The vacancy is made by removing N³⁻, against a uniform background charge, so no polaron goes with it. A real vacancy may take a lower charge than that.", "The potential's own figures come from structures that the learned potential PET-MAD relaxed and DFT didn't. The potential was trained on r²SCAN, and has no notion of charge.", "The limiting hop is that of DFT's path, and needn't be the one that sets the potential's own barrier.", "An element's sites are numbered in the order in which the structure lists them.", "The search follows a limited number of forms and hops, and can miss a lower path.", "Fixed settings of the search for hops, unless a run says otherwise: BFGS relaxes the defect's forms to 0.015 eV/Å or for 150 steps, whichever comes first. Each hop is first relaxed halfway along, in up to 5 of the roomiest ways past the atoms in between. Only hops that may bear on a barrier, and a few more, get a band, by one of those ways. Another way gets one only if its middle lies below that band's top, so a lower way can be missed. A band starts with 5 to 9 images between its ends, and has springs of 1 eV/Å² and the improved tangent. FIRE moves it to 0.3 eV/Å or for 25 steps, and then, with its top image climbing and looser limits for the others, to 0.04 eV/Å or for 80 steps. A band that passes a resting place is split there. A top image that hasn't settled is then moved on its own, by BFGS. A hop is given up if its ends relax to other places, if over 0.12 eV/Å is left on its top image, or if an atom jumps over 2.2 Å between images. In a larger cell BFGS relaxes each form and saddle to 0.01 eV/Å or for 110 steps, with a saddle kept from moving along its unstable mode, or along its band if none is found. It counts as lost there if its fastest atom's distance to one of its 4 nearest neighbours changes by over 0.3 Å. Any band still running 120 minutes into the search is stopped, and so is any relaxation at 180 minutes.", "Fixed settings of the denser bands in PET-MAD: up to 12 hops that still have no saddle, and may decide the easiest path or the barrier that was asked for, get such bands from two starts, and keep the lower. Those have 7 to 35 images between their ends, whatever number the run has set, and springs of 5 eV/Å². FIRE moves them whole for up to 250 steps, and only then do their top images climb, by BFGS. They are given up 220 minutes into the search, and in this potential the search's other two limits on time are 180 minutes longer than usual.", "Fixed settings of DFT's correction of a hop: it takes up to 10 quasi-Newton steps, which start from the potential's force constants and move no atom over 0.2 Å. They end once the next is predicted to change the energy by under 0.02 eV, or 0.06 after the last that is allowed, and that change is added. A saddle whose first forces reach 0.15 eV/Å (rms) is also tested by a step off it, if any step is left.", "The remaining notes are on the crystal's structure and ground state.", "The gap in r²SCAN is typically 20 to 30% too narrow, by our tests."], "caution": "Some of these results are doubtful; see the notes after them.", "values": {"barrier_in_all_three_directions_eV": 3.59, "hops_calculated_in_DFT": [{"between": "N2 and N1", "length_Å": 3.19, "saddle_above_the_lowest_form_eV": 3.39}, {"between": "N2 and N1", "length_Å": 3.06, "saddle_above_the_lowest_form_eV": 3.59}], "energy_above_the_lowest_form_eV": {"N2": 0.0, "N1": 1.06}, "neighbours_of_the_moving_ion": {"at_the_limiting_saddle": "1 Al at 1.74 Å and 1 Ga at 1.87 Å", "nearest_other_atom_there": "Al at 2.65 Å", "nearest_Al_there_had_they_not_moved": "1.39 Å", "nearest_Al_when_it_is_on_its_lattice_site": "3 at 1.90 Å"}, "by_the_learned_potential_alone": {"barrier_in_all_three_directions_without_size_correction_eV": 6.02, "energies_along_the_limiting_hop_without_size_correction_eV": [0.0, 0.94, 3.34, 5.21, 4.09, 2.01, 1.26], "limiting_hop_bows_by_Å": 0.2}}, "structure": {"cell": {"a": 3.143, "c": 5.093}, "sites": [["Ga", "1a", 0, 0, 0], ["Al", "1b", "1/3", "2/3", 0.498], ["N", "1a", 0, 0, 0.3851], ["N", "1b", "1/3", "2/3", 0.8698]], "relaxed_in": "r²SCAN", "starting_structure": "a calculated one from the Materials Project"}, "ground_state": {"method": "r²SCAN", "program": "dft", "energy_above_hull_meV_per_atom": 8, "magnetic_order": "none"}, "notes_on_the_results": {"notes": ["As the potential relaxes it in this supercell, without DFT, the vacancy is lowest at N2. It is 1.26 eV higher at N1.", "The barrier isn't corrected for the strain between the defect and its periodic copies, which is often worth 0.1 eV. The potential's correction, from a cell of 216 atoms (13.9 Å), wasn't applied, since the potential misses r²SCAN's energy for a form or saddle here by over 0.2 eV. By a sum over point charges, the charge's interaction with its copies makes the barrier too high by about 1.1 eV divided by the static permittivity, which wasn't calculated.", "On the potential's vacancy and saddle, r²SCAN found forces of 0.68 eV/Å (rms). Relaxing them in r²SCAN moved atoms by up to 0.58 Å. That took 5 steps for the vacancy and 5 steps for the saddle.", "Of 6 candidate hops, the potential has a finished band for 4. The search dropped 2 of the 6 beforehand, for lying over about 8 eV halfway or for sliding to another resting place. With no correction for the cell's size, it has the limiting hop's top at 5.21 eV. The lowest hops that this calculation left to the potential are one from N2 to N2, of 3.14 Å along a, with its top at 4.39 eV; one from N1 to N1, of 3.14 Å along a, at 6.02 eV.", "The easiest path, which crosses the crystal in the ab plane, takes 2.86 eV, by a calculation that rests partly on structures which only the potential relaxed.", "The saddle that limits the potential's easiest path in the larger cell lies there at 4.19 eV, against 4.39 eV in the supercell, so the cell's size may matter more than usual. The potential's own barrier is rough, as any over 3 eV is, since a potential learns few cells that are so squeezed.", "In the supercell the potential has 4.39 eV for the saddle that limits its own easiest path, and on the same structures, with no atom moved, a second potential, PET-OMat, has 3.69 eV."]}, "run_times": {"this_property": ["The learned potential PET-MAD, relaxations and nudged elastic bands for a vacancy's hops, then single points of the smaller cell in PET-OMat (71 atoms, at least 4 paths, minima and saddles relaxed again with 215 atoms): 9.8 min on 16 vCPUs (AMD EPYC).", "The learned potential PET-MAD, finite-difference Hessian to precondition DFT's steps, 4 runs (71 atoms): 55 to 84 s each on 4 vCPUs (AMD EPYC), summing to 4.9 min.", "r²SCAN single point, 26 runs (71 atoms, 1 k-point, charged cell): 12 to 18 s each on 4 vCPUs (AMD EPYC), summing to 6.3 min.", "Together these used 3.3 vCPU-hours."]}}